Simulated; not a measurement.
{"formula": "PdSBr3", "space_group": "C2/c", "property": "relaxed structure and formation energy", "method": {"name": "r²SCAN+rVV10", "program": "dft", "known_error": "On crystals of molecules or chains in our tests, it missed measured formation enthalpies by 0.07 eV per atom and volumes by 3% on average. Its competing phases and elements may have used any of our builds. Put on one zero, their energies agreed within 0.13 meV per atom in nine of ten, but about one magnetic run in fifty ended in another state."}, "notes": ["DFT took every step of the relaxation. No distortion of lower symmetry was looked for, except any that an order of spins or orbitals brings, so the crystal may be unstable against one.", "The hull is built from a list of measured and predicted phases of these elements, in the same method. Most of those were relaxed by a learned potential and then loosely by DFT, which in a few left the potential's cell as it was.", "In our tests the cohesive energies of 22 transition metals missed by 0.4 eV per atom on average, and a compound carries its elements' errors in proportion.", "A label such as Br1 counts that element's sites, in the structure's order.", "Our list of phases has no other structure of this formula, so none was compared."], "caution": "Some of these results are doubtful; see the notes after them.", "structure": {"cell": {"a": 6.797, "b": 13.103, "c": 12.706, "beta": 90.36}, "sites": [["Pd", "8f", 0.0694, 0.0753, 0.3836], ["S", "8f", 0.023, 0.2422, 0.1762], ["Br", "8f", 0.1074, 0.1177, 0.9522], ["Br", "8f", 0.1184, 0.3749, 0.5392], ["Br", "8f", 0.2411, 0.0221, 0.2184]], "relaxed_in": "r²SCAN+rVV10", "before_relaxation": {"source": "a calculated one from the Alexandria database", "space_group": "C2/c", "cell": {"a": 7.18, "b": 14.326, "c": 12.867, "beta": 90.98}, "sites": [["Pd", "8f", 0.0678, 0.0725, 0.3838], ["S", "8f", 0.0203, 0.2265, 0.177], ["Br", "8f", 0.1021, 0.1071, 0.953], ["Br", "8f", 0.1342, 0.379, 0.5381], ["Br", "8f", 0.2302, 0.0257, 0.2194]]}}, "values": {"formation_energy_eV_per_atom": -0.206, "energy_above_hull_meV_per_atom": 75, "cohesive_energy_eV_per_atom": 2.6, "band_gap_eV": 0.27, "gap_is_direct": false, "least_direct_gap_eV": 0.3, "density_g_per_cm3": 4.44, "volume_Å3_per_atom": 28.29, "magnetic_order": "none", "dimensions_of_bonding": 1, "is_polar": false, "nearest_neighbours_Å": {"S–S": 1.9, "Pd–S": 2.4, "Pd–Br": 2.42}, "neighbours": {"Pd": "1 S at 2.40 Å and 5 Br at 2.42 to 2.69 Å [PdSBr₅ octahedron, uneven bonds, angles 83 to 96°]", "S": "1 S at 1.90 Å and 1 Pd at 2.40 Å (S–S–Pd 106°)", "Br1": "2 Pd at 2.48 and 2.69 Å (91° apart)", "Br2": "1 Pd at 2.42 Å", "Br3": "2 Pd at 2.51 and 2.57 Å (88° apart)"}, "shortest_distances_of_other_pairs_Å": {"Pd–Pd": 3.52}, "lowest_mixture_of_other_formulas": [{"formula": "PdBr3", "space_group": "C2/c", "share_of_atoms": 0.6, "formation_energy_eV_per_atom": -0.351, "structure_is_by_analogy": true}, {"formula": "S2Br2", "space_group": "Aea2", "share_of_atoms": 0.2, "formation_energy_eV_per_atom": -0.05, "structure_is_from": "the Materials Project"}, {"formula": "PdS2Br", "space_group": "P2/m", "share_of_atoms": 0.2, "formation_energy_eV_per_atom": -0.304, "structure_is_by_analogy": true}], "energy_above_that_mixture_meV_per_atom": 75, "lower_form_from_a_second_start": {"space_group": "C2/c", "cell": {"a": 6.858, "b": 12.855, "c": 12.57, "beta": 89.88}, "sites": [["Pd", "8f", 0.0744, 0.0733, 0.3834], ["S", "8f", -0.0992, 0.2439, 0.1969], ["Br", "8f", 0.1051, 0.1239, 0.9546], ["Br", "8f", 0.1186, 0.3803, 0.5341], ["Br", "8f", 0.2378, 0.019, 0.213]]}}, "notes_on_the_results": {"notes": ["With a gap as narrow as this crystal's, r²SCAN+rVV10 can put the wrong valley lowest, as it does in Ge.", "Through its 1 S and 5 Br, Pd shares edges with 2 Pd.", "The strongest bonds, judged by their lengths, form chains, and the shortest contact between those is S–Br at 3.38 Å.", "Started from a learned potential's guess instead, DFT relaxes the crystal into another form, with space group C2/c and 27.70 Å³ per atom, which is 7 meV per atom lower, and which the energy above the hull doesn't count.", "Neighbours in that form: Pd has 1 S at 2.42 Å and 5 Br at 2.42 to 2.70 Å [PdSBr₅ octahedron, uneven bonds, angles 82 to 98°]. S has 1 S at 1.91 Å and 1 Pd at 2.42 Å (S–S–Pd 104°). Br1 has 2 Pd at 2.47 and 2.70 Å (89° apart). Br2 has 1 Pd at 2.42 Å. Br3 has 2 Pd at 2.51 and 2.56 Å (87° apart). The shortest Pd–Pd distance is 3.51 Å.", "In that form the strongest bonds, judged by their lengths, form chains, and the shortest contact between those is S–Br at 3.39 Å.", "The other values and the later notes are of the crystal, and not of that form.", "The formation energy is relative to fcc Pd (ferromagnetic in r²SCAN+rVV10, unlike the real metal; the moments lower that metal by about 10 meV per Pd atom), orthorhombic S₈ and solid Br₂.", "No moments survive from a start with parallel spins.", "The band gap is indirect, from a point near k = (0.19, 0, 0.33) to a point near k = (0.23, 0, 0.02). At their nearest, the two edges' k-points lie 0.16 Å⁻¹ apart. The least direct gap lies at a point near k = (0.17, 0, 0.15). Here k is in the reciprocal axes of the conventional cell.", "In r²SCAN+rVV10, a gap as narrow as this crystal's is often half the real one, or less."]}, "run_times": {"relaxation_and_ground_state": ["The learned potential PET-MAD, first guess at the structure, which DFT may not use (20 atoms): 18 s on 4 vCPUs (AMD EPYC).", "r²SCAN+rVV10 single point, 6 runs (20 atoms): from 7 s (24 k-points, spin-polarised, light settings) to 27 s (96 k-points) on 16 vCPUs (Intel Xeon), summing to 85 s.", "r²SCAN+rVV10 single point (20 atoms, 24 k-points, light settings): 21 s on 4 vCPUs (Intel Xeon).", "r²SCAN+rVV10 relaxation, 8 runs (20 atoms): from 7 s (16 k-points, 2 steps) to 73 s (40 k-points, spin-polarised, 14 steps) on 16 vCPUs (Intel Xeon), summing to 4.7 min.", "r²SCAN+rVV10 single point with band energies, 2 runs (20 atoms, 48 k-points): 16 s (bands at 37 k-points) and 29 s (bands at 109 k-points) on 16 vCPUs (Intel Xeon).", "Together these used 1.9 vCPU-hours."]}}